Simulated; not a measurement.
{"material": "amorphous SiO₂/largely crystalline HfO₂ with an oxide layer of Ra, at 3.6×10¹⁴ cations/cm²", "family": "thinner and thicker dipole layers between amorphous silica and largely crystalline hafnia", "design": {"dopant": "Ra", "codopant": null, "share": 50, "cations": 4}, "added_cations_1e14_per_cm2": {"Ra": 3.63}, "method": "Learned potentials made this structure. NEP89 quenched the two films, and PET-MAD relaxed them, and then, with every mass set to 25 u, melted the middle of the stack at 5000 K, held it at 3200 K for 4.5 ps, cooled it to 1400 K in 9 ps and then to 100 K, and relaxed it. r²SCAN at 500 eV (PAW, Γ point, dipole correction) then relaxed it for up to 12 steps, towards 0.12 eV/Å. Atoms tagged 0 stayed where the potentials put them, and those tagged 2 moved as one body. The undoped stacks' and crystalline oxides' values were calculated beforehand in the DFT code, with the same PAW files. A threshold shift is the vacuum step of a blank, which is the same stack with a layer of HfO₂, less this stack's. The blank's layer has as many cations as this one. What HSE06 adds to the blank is taken from a blank with eight. No cell was tested for whether bonds still join the silica to the hafnia.", "check_against_measurements": "At this dose the method failed its check. With La, Al and Y, mean shifts from the blank were 0.165 V off, where predicting no shift gives 0.166, though the three came out in the measured order. From the stack with no layer, which wasn't the check's zero, they were 0.05 V off. The measured values were interpolated or scaled from other doses, and the other elements and quantities are unchecked at this one. No measured shift was compared for Ra.", "limits": "There is no silicon channel, gate metal or fixed charge, and the layer was put at the interface by hand. The potentials have no explicit long-range electrostatics. PET-MAD's energies favour large dipoles more than r²SCAN's do, so it probably exaggerates differences between layers. The slab's free faces can set its gap. The melt's height is fixed by an assumed volume for each oxide, which the added thickness mostly repeats.", "note": "This is one small glass. Its step scatters from glass to glass by 0.6 to 1.2 V, depending on the layer, so only the mean of many is a prediction. A state's shares are as the DFT code divides it among the atoms, and another division would give other shares.", "zero_of_the_shifts": "The blank only adds HfO₂ to HfO₂, which should shift nothing, yet its vacuum step lies 0.21 ± 0.05 V from that of the stack with no layer, for an unknown cause. So the zero of these shifts is unsure by about that much, and those from the blank were mostly more negative than the measured ones.", "threshold_shift_of_all_cells_V": {"mean": -0.875, "standard_error": 0.082, "cells": 128, "mean_from_the_stack_with_no_layer": -0.662}, "r2SCAN": {"vacuum_step_hafnia_less_silica_eV": -2.503, "slab_gap_eV": 2.282, "highest_filled_state_shares": {"O": 0.94, "Si": 0.05, "Hf": 0.0, "Ra": 0.01}, "lowest_empty_state_shares": {"O": 0.42, "Si": 0.0, "Hf": 0.58, "Ra": 0.0}, "threshold_shift_V": 0.132, "largest_force_left_eV_per_angstrom": 0.07, "dopants": {"Ra": {"effective_coordination_number": 6.28, "oxygen_bond_angstrom": 2.842, "share_of_its_oxygens_on_Si": 0.58, "share_of_its_oxygens_on_Hf": 0.69}}, "Si_O_Si_bridges": 42, "oxygens_on_one_Si": 12, "O_O_bonds": 0}, "structure_from_the_learned_potentials": {"cell_angstrom": [10.5, 10.5, 29.0], "elements": "O O Si O Si Si Si O O O O Si O O O O O O O Si O Si O Si O Si Si O O Si O Si O O O O O Si O O Si O Si Si O O Si O O O O Si Si O O O Si O Si O O O O O O O O Si O Si Si O O O O O Hf O O Hf Hf Hf O O Hf O O O O O Hf O O Hf Hf Hf Hf O O O O O Hf O Hf O O O Hf O O O O O O O Hf Hf Hf Hf Hf O Hf Hf O O O O O O Hf O O Hf O O O Hf O O Hf O O O Ra Ra Ra O O Ra O O", "tags": "10101110010010010110101010010010010000111011101000000100111001110110001011212111111121122221121212111121122121122222111111212111111121111221111111111111", "positions_angstrom": [[3.172, 1.504, 10.193], [4.858, 1.587, 7.784], [4.952, 6.774, 9.676], [4.294, 5.002, 6.862], [2.297, 2.039, 11.481], [5.014, 1.467, 12.258], [3.043, 9.903, 15.769], [9.667, 4.363, 6.267], [8.791, 8.791, 8.41], [3.368, 1.452, 12.62], [9.619, 6.216, 7.93], [8.195, 3.984, 6.888], [4.616, 5.522, 10.698], [8.882, 0.385, 5.315], [7.023, 5.058, 6.531], [9.613, 4.859, 10.628], [2.601, 3.229, 6.051], [5.531, 1.666, 13.781], [0.836, 1.363, 11.457], [2.325, 1.642, 6.152], [1.832, 2.922, 14.394], [7.65, 1.052, 6.161], [2.834, 0.968, 15.541], [9.894, 7.629, 8.666], [3.391, 9.188, 11.737], [5.708, 5.776, 7.119], [1.197, 8.036, 6.391], [9.022, 7.804, 12.877], [0.794, 8.129, 7.988], [0.125, 5.529, 6.836], [5.52, 8.053, 10.516], [8.999, 10.402, 8.416], [2.305, 1.253, 7.755], [5.938, 5.061, 12.87], [0.942, 1.291, 5.409], [7.701, 0.554, 7.713], [5.988, 5.991, 8.707], [3.509, 1.893, 8.661], [0.969, 8.574, 12.463], [9.442, 10.207, 12.079], [5.656, 4.435, 11.409], [0.524, 9.231, 5.538], [5.007, 8.982, 11.745], [2.512, 8.456, 12.884], [2.085, 3.606, 11.866], [8.339, 3.732, 8.484], [2.018, 4.225, 13.415], [3.242, 3.494, 8.671], [4.696, 9.592, 7.227], [5.389, 7.23, 6.458], [7.774, 2.646, 6.108], [4.857, 0.524, 6.526], [4.173, 8.086, 7.135], [7.086, 4.334, 10.676], [3.883, 7.493, 8.629], [3.593, 0.827, 5.543], [8.549, 3.838, 10.116], [2.613, 9.133, 14.392], [9.961, 8.582, 11.838], [1.544, 5.079, 7.496], [6.196, 0.616, 5.628], [8.842, 2.436, 11.131], [5.195, 2.849, 11.418], [10.036, 7.876, 10.338], [0.556, 6.672, 5.77], [9.441, 0.478, 9.781], [3.034, 6.965, 13.115], [10.387, 0.167, 5.895], [2.803, 8.039, 6.274], [2.924, 4.26, 7.266], [9.76, 1.08, 11.197], [10.269, 0.291, 7.506], [5.04, 2.667, 20.305], [8.73, 1.266, 20.734], [6.12, 4.492, 21.861], [6.126, 1.13, 17.924], [1.846, 6.238, 22.838], [5.027, 6.244, 20.43], [2.051, 6.012, 17.68], [1.161, 6.171, 19.38], [7.112, 6.515, 16.808], [3.868, 2.456, 14.663], [3.616, 4.46, 13.873], [7.354, 9.67, 19.146], [9.531, 0.99, 22.616], [7.153, 3.286, 19.178], [2.619, 2.734, 21.009], [6.119, 0.992, 21.868], [8.317, 2.74, 22.962], [3.175, 7.99, 22.799], [7.008, 6.244, 21.243], [4.283, 2.996, 16.481], [0.877, 5.273, 13.797], [1.846, 9.736, 22.841], [4.105, 7.973, 20.968], [7.009, 2.741, 21.243], [10.438, 2.316, 19.879], [8.315, 6.234, 22.958], [8.528, 8.079, 20.878], [9.399, 2.529, 18.196], [1.262, 1.168, 19.212], [0.394, 4.223, 19.415], [9.533, 4.49, 22.603], [4.551, 9.664, 16.29], [5.333, 3.201, 18.179], [3.171, 0.988, 22.789], [0.094, 2.732, 21.899], [8.438, 4.972, 16.781], [7.009, 9.742, 21.246], [8.633, 4.329, 20.871], [2.568, 6.185, 20.946], [8.314, 9.736, 22.968], [0.093, 6.238, 21.902], [0.093, 9.736, 21.911], [6.118, 7.992, 21.87], [0.806, 4.485, 23.675], [4.1, 4.45, 20.961], [3.984, 0.976, 20.889], [5.234, 9.773, 18.193], [8.745, 4.637, 18.683], [4.143, 6.356, 17.79], [7.543, 6.211, 19.291], [9.531, 7.99, 22.611], [9.098, 8.285, 18.84], [3.173, 4.492, 22.787], [0.679, 8.151, 19.551], [1.949, 9.41, 16.899], [2.599, 9.751, 20.963], [9.892, 10.061, 18.395], [6.612, 6.712, 14.953], [4.77, 6.357, 14.004], [5.107, 9.709, 20.411], [0.806, 0.99, 23.685], [8.237, 0.826, 17.92], [3.421, 8.108, 18.992], [9.896, 6.373, 18.498], [3.62, 0.428, 18.84], [1.845, 2.737, 22.836], [0.804, 7.984, 23.683], [8.477, 8.004, 16.937], [1.771, 9.729, 18.886], [3.941, 6.522, 15.849], [8.386, 0.647, 16.105], [5.704, 7.754, 17.772], [0.778, 7.147, 15.627], [7.444, 9.474, 14.417], [1.506, 2.911, 16.965], [3.764, 4.421, 18.92], [5.578, 0.051, 11.665], [8.797, 5.249, 12.98], [5.752, 5.068, 17.485], [5.418, 8.236, 13.115]]}, "structure_after_r2SCAN": {"cell_angstrom": [10.5, 10.5, 29.0], "elements": "O O Si O Si Si Si O O O O Si O O O O O O O Si O Si O Si O Si Si O O Si O Si O O O O O Si O O Si O Si Si O O Si O O O O Si Si O O O Si O Si O O O O O O O O Si O Si Si O O O O O Hf O O Hf Hf Hf O O Hf O O O O O Hf O O Hf Hf Hf Hf O O O O O Hf O Hf O O O Hf O O O O O O O Hf Hf Hf Hf Hf O Hf Hf O O O O O O Hf O O Hf O O O Hf O O Hf O O O Ra Ra Ra O O Ra O O", "tags": "10101110010010010110101010010010010000111011101000000100111001110110001011212111111121122221121212111121122121122222111111212111111121111221111111111111", "positions_angstrom": [[3.155, 1.472, 10.176], [4.858, 1.587, 7.784], [4.946, 6.763, 9.665], [4.294, 5.002, 6.862], [2.291, 2.003, 11.467], [5.02, 1.439, 12.217], [3.054, 9.866, 15.751], [9.667, 4.363, 6.267], [8.791, 8.791, 8.41], [3.381, 1.396, 12.587], [9.619, 6.216, 7.93], [8.195, 3.984, 6.888], [4.605, 5.508, 10.68], [8.882, 0.385, 5.315], [7.023, 5.058, 6.531], [9.648, 4.797, 10.642], [2.601, 3.229, 6.051], [5.544, 1.641, 13.738], [0.818, 1.35, 11.486], [2.325, 1.642, 6.152], [1.83, 2.795, 14.279], [7.65, 1.052, 6.161], [2.831, 0.934, 15.584], [9.894, 7.629, 8.666], [3.38, 9.143, 11.681], [5.708, 5.776, 7.119], [1.197, 8.036, 6.391], [9.07, 7.752, 12.912], [0.794, 8.129, 7.988], [0.125, 5.529, 6.836], [5.541, 8.04, 10.486], [8.999, 10.402, 8.416], [2.305, 1.253, 7.755], [5.896, 4.999, 12.845], [0.942, 1.291, 5.409], [7.701, 0.554, 7.713], [5.988, 5.991, 8.707], [3.509, 1.893, 8.661], [0.97, 8.576, 12.457], [9.415, 10.17, 12.071], [5.646, 4.405, 11.368], [0.524, 9.231, 5.538], [4.993, 8.956, 11.707], [2.512, 8.438, 12.856], [2.135, 3.583, 11.812], [8.339, 3.732, 8.484], [2.012, 4.149, 13.377], [3.242, 3.494, 8.671], [4.696, 9.592, 7.227], [5.389, 7.23, 6.458], [7.774, 2.646, 6.108], [4.857, 0.524, 6.526], [4.173, 8.086, 7.135], [7.087, 4.326, 10.663], [3.883, 7.493, 8.629], [3.593, 0.827, 5.543], [8.557, 3.816, 10.122], [2.642, 9.14, 14.347], [9.957, 8.542, 11.843], [1.544, 5.079, 7.496], [6.196, 0.616, 5.628], [8.797, 2.386, 11.136], [5.195, 2.811, 11.363], [10.029, 7.865, 10.336], [0.556, 6.672, 5.77], [9.488, 0.459, 9.771], [2.997, 6.936, 13.109], [10.387, 0.167, 5.895], [2.803, 8.039, 6.274], [2.924, 4.26, 7.266], [9.745, 1.05, 11.202], [10.269, 0.291, 7.506], [5.053, 2.56, 20.28], [8.777, 1.169, 20.692], [6.151, 4.381, 21.816], [6.156, 1.039, 17.933], [1.876, 6.128, 22.792], [5.054, 6.131, 20.413], [2.046, 5.918, 17.593], [1.202, 6.094, 19.305], [7.106, 6.464, 16.756], [3.856, 2.384, 14.631], [3.588, 4.407, 13.892], [7.384, 9.564, 19.125], [9.562, 0.879, 22.57], [7.159, 3.209, 19.15], [2.627, 2.614, 20.972], [6.15, 0.881, 21.823], [8.348, 2.629, 22.917], [3.206, 7.879, 22.754], [7.039, 6.134, 21.197], [4.33, 2.933, 16.439], [0.86, 5.157, 13.798], [1.877, 9.625, 22.796], [4.127, 7.862, 20.918], [7.04, 2.63, 21.198], [10.506, 2.244, 19.816], [8.346, 6.123, 22.913], [8.559, 7.971, 20.844], [9.413, 2.456, 18.172], [1.316, 1.128, 19.074], [0.44, 4.144, 19.375], [9.563, 4.38, 22.557], [4.57, 9.61, 16.258], [5.328, 3.134, 18.131], [3.202, 0.877, 22.743], [0.125, 2.621, 21.854], [8.438, 4.912, 16.734], [7.04, 9.631, 21.201], [8.665, 4.235, 20.83], [2.586, 6.061, 20.909], [8.345, 9.625, 22.923], [0.124, 6.127, 21.857], [0.124, 9.625, 21.865], [6.149, 7.881, 21.824], [0.837, 4.374, 23.63], [4.126, 4.348, 20.92], [4.01, 0.86, 20.842], [5.266, 9.695, 18.148], [8.767, 4.55, 18.622], [4.131, 6.272, 17.722], [7.558, 6.12, 19.262], [9.562, 7.879, 22.566], [9.128, 8.18, 18.807], [3.204, 4.381, 22.742], [0.697, 8.063, 19.512], [1.986, 9.3, 16.87], [2.601, 9.654, 20.922], [9.922, 9.98, 18.415], [6.612, 6.662, 14.906], [4.763, 6.323, 13.954], [5.133, 9.595, 20.383], [0.836, 0.879, 23.639], [8.27, 0.741, 17.914], [3.403, 7.966, 18.981], [9.914, 6.273, 18.485], [3.648, 0.284, 18.826], [1.875, 2.626, 22.79], [0.835, 7.874, 23.637], [8.491, 7.923, 16.92], [1.757, 9.663, 18.831], [3.969, 6.489, 15.807], [8.392, 0.544, 16.111], [5.702, 7.671, 17.765], [0.738, 7.174, 15.446], [7.438, 9.486, 14.281], [1.441, 3.029, 16.838], [3.768, 4.32, 18.889], [5.582, 0.013, 11.64], [8.721, 5.151, 13.043], [5.759, 4.998, 17.455], [5.379, 8.196, 13.074]]}, "run_times": ["melt and quench of 2 cells with the learned potential PET-MAD, 64 runs (152 atoms): 1,861 to 4,522 s each on 4 vCPUs (AMD EPYC, Intel Xeon).", "r²SCAN relaxation, 128 runs (152 atoms): 225 to 1,373 s each on 16 vCPUs (AMD EPYC, Intel Xeon).", "HSE06 single point, 4 runs (152 atoms): 377 to 443 s each on 16 vCPUs (AMD EPYC)."]}